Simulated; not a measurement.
{"formula": "KEuCu2Te4", "space_group": "P4mm", "property": "surface energy and work function", "of": {"face": "(0 0 1)", "terminations": ["2 Te, with Eu at 2.55 Å beneath it as cut", "K, with Te at 1.56 Å beneath it as cut"]}, "method": {"name": "r²SCAN+rVV10 on a slab", "program": "dft", "known_error": "In our r²SCAN tests on four faces of Fe and Ni, work functions were 0.25 to 1.0 eV too low, and Fe's mean surface energy matched measurement; other magnets' are untested."}, "notes": ["The slab was started in the crystal's magnetic order, and no other was tried at the face.", "The surface stress is rough: in our test on one face of a metal, it went from 0.8 to 1.9 N/m with the mesh and the thickness.", "The moments are sizes, for each element's outermost atoms, however deep those lie. Each is within a sphere whose radius is about 0.4 of its atom's shortest bond, so a change in that bond at the face changes the value by that alone.", "The cut breaks 20.7 K–Te (3.64 Å) bonds per nm², for the two new faces together.", "The slab's two sides differ, so its energy and stress are their means, and any pair of numbers is in the order of the terminations.", "The slab is bare and stoichiometric. A learned potential (PET-OMat) chose its cut and starting positions, from which r²SCAN+rVV10 relaxed it, with its middle held. A reconstruction may have been missed, and no other thickness was tried.", "The values leave out spin–orbit coupling.", "The remaining notes are on the crystal's structure and ground state.", "r²SCAN puts Eu's filled 4f levels too high, which narrows the gap of a compound of divalent Eu or closes it, and its volume can be 5% too small."], "caution": "Some of these results are doubtful; see the notes after them.", "values": {"mean_surface_energy_J_per_m2": 0.47, "work_function_eV": [5.11, 1.65], "mean_tensile_surface_stress_averaged_over_directions_N_per_m": 0.1, "outer_atoms_move_out_from_slab_middle_A": [{"Te": -0.06}, {"K": -0.25}], "moment_within_spheres_of_topmost_atoms_μB": [{"Eu": 6.82}, {"Eu": 6.82}], "their_moment_within_spheres_in_the_crystal_μB": [{"Eu": 6.82}, {"Eu": 6.82}]}, "structure": {"cell": {"a": 4.396, "c": 11.1}, "sites": [["K", "1a", 0, 0, 0], ["Eu", "1b", 0.5, 0.5, 0.4905], ["Cu", "2c", 0.5, 0, 0.7301], ["Te", "1a", 0, 0, 0.5857], ["Te", "1b", 0.5, 0.5, 0.859], ["Te", "2c", 0.5, 0, 0.261]], "relaxed_in": "r²SCAN+rVV10", "starting_structure": "a calculated one from the Materials Project", "slab": {"atoms": 8, "thickness_A": 11.1, "surface_cell": {"a": 4.4, "b": 4.4, "gamma": 90.0}}}, "ground_state": {"method": "r²SCAN+rVV10", "program": "dft", "energy_above_hull_meV_per_atom": 23, "magnetic_order": "ferromagnetic", "kind_of_order_is_decided_in_this_method": false}, "notes_on_the_results": {"notes": ["Those differ slightly, which adds to the error of any difference between the runs, and can by itself fail a check.", "Another cut of this face gives 0.46 J/m², as the mean of its two sides.", "The remaining notes are on the crystal's structure and ground state.", "The magnetic order is undecided, since the lowest states are too close to rank with confidence.", "r²SCAN+rVV10 can choose the wrong magnetic order in a metal."]}, "run_times": {"this_property": ["The learned potential PET-OMat, first guess at the structure, which DFT may not use (8 atoms): 10 s on 4 vCPUs (Intel Xeon).", "The learned potential PET-OMat, screening and relaxations of candidate slabs, 3 runs (at most 96 atoms): from 32 s (1 face) to 6.0 min (12 faces) on 16 vCPUs (AMD EPYC), summing to 7.4 min.", "r²SCAN+rVV10 relaxation in a fixed cell, 3 runs (24 atoms, 36 k-points, spin-polarised, cell with vacuum): from 2.9 min to 3.4 min (both of those: 6 steps) on 16 vCPUs (AMD EPYC), summing to 9.1 min.", "r²SCAN+rVV10 single point, 7 runs (spin-polarised): from 26 s (8 atoms, 1,014 k-points) to 2.1 min (24 atoms, 65 k-points, cell with vacuum) on 16 vCPUs (AMD EPYC), summing to 9.2 min.", "r²SCAN+rVV10 relaxation in a fixed cell, 2 runs (spin-polarised, cell with vacuum): 1.9 min (8 atoms, 81 k-points, 5 steps) and 4.7 min (16 atoms, 36 k-points, 4 steps) on 16 vCPUs (AMD EPYC).", "r²SCAN+rVV10 single point, 2 runs (spin-polarised, cell with vacuum): 1.7 min (8 atoms, 169 k-points) and 4.5 min (16 atoms, 81 k-points) on 16 vCPUs (AMD EPYC).", "Together these used 10 vCPU-hours.", "These runs were for 5 cuts of its faces together."]}}